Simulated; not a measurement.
{"formula": "Rb3Ag3MgBr8", "space_group": "R-3m", "property": "effective masses", "method": {"name": "r²SCAN+rVV10 without spin–orbit coupling or phonons, as the bare bands' conductivity masses, averaged over each edge's carriers at 300 K", "program": "The DFT code and BoltzTraP2 26.3.1", "known_error": "In our tests against HSE06 with spin–orbit coupling, r²SCAN's mean masses were 8% off for the electrons of 12 semiconductors and 13% off for the holes of nine, which were mostly too light."}, "notes": ["A carrier's mass is the harmonic mean over directions.", "The distance to the next band is the least at one k-point, among the states within 0.1 eV of the edge.", "Spin–orbit coupling splits a degenerate valence top, and can make the holes' density-of-states mass lighter.", "Coordinates of k are in the reciprocal axes of the conventional cell.", "The remaining notes are on the crystal's structure and ground state.", "r²SCAN+rVV10 puts Cu's and Ag's filled d levels too high, so such a compound's gap is typically 1 to 2 eV too narrow, and can close."], "values": {"electron_mass_mₑ": 0.33, "electron_masses_by_direction_mₑ": {"in the ab plane": 0.32, "along c": 0.35}, "electron_density_of_states_mass_mₑ": 0.33, "effective_density_of_conduction_states_at_300_K_per_cm3": 4.7e+18, "conduction_bottom_at": "Γ", "distance_to_the_next_conduction_band_eV": 1.42, "hole_mass_mₑ": 2.7, "hole_masses_by_direction_mₑ": {"in the ab plane": 2.1, "along c": 6.0}, "hole_density_of_states_mass_mₑ": 7.5, "effective_density_of_valence_states_at_300_K_per_cm3": 5.1e+20, "valence_top_at": "zone-boundary point k = (0, 0, 1.5)", "distance_to_the_next_valence_band_eV": 0.0}, "structure": {"cell": {"a": 8.398, "c": 23.18}, "sites": [["Rb", "9d", 0.5, 0, 0.5], ["Ag", "9e", 0.5, 0, 0], ["Mg", "3a", 0, 0, 0], ["Br", "6c", 0, 0, 0.2671], ["Br", "18h", 0.1565, 0.8435, 0.0644]], "relaxed_in": "r²SCAN+rVV10", "starting_structure": "a calculated one from the Alexandria database"}, "ground_state": {"method": "r²SCAN+rVV10", "program": "dft", "energy_above_hull_meV_per_atom": 63, "magnetic_order": "none"}, "notes_on_the_results": {"notes": ["Two bands meet at the valence top, to within 5 meV.", "The remaining notes are on the crystal's structure and ground state.", "The crystal's relaxation began in space group C2/m with 15 atoms in the primitive cell, and ended within 0.03 Å of the higher symmetry of space group R-3m."]}, "run_times": {"this_property": ["r²SCAN+rVV10 single point with band energies, 6 runs (15 atoms, 3×3×3 k-mesh): from 11 s (bands at 37 k-points) to 40 s (bands at 98 k-points) on 16 vCPUs (Intel Xeon), summing to 2.7 min.", "BoltzTraP2, band interpolation and Boltzmann transport (15 atoms, 7 bands, 625 irreducible k-points): 18 s on 4 vCPUs (AMD EPYC).", "Together these used 45 vCPU-minutes."]}}